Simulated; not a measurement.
{"formula": "EuAgSb", "space_group": "P6_3/mmc", "property": "plasma frequency and Fermi velocity", "method": {"name": "r²SCAN+rVV10", "program": "The DFT code and BoltzTraP2 26.3.1", "known_error": "In our tests on 28 metals, its plasma frequencies missed the measured ones by 13% in the median and were mostly too high, most of all in the magnets Fe and FeSn, at 1.7 and 2.6 times the measured."}, "notes": ["BoltzTraP2 interpolated the bands from 280 irreducible k-points. The sums over the Fermi surface are at 300 K, without spin–orbit coupling. The plasma frequency is Drude's, unscreened. All electrons are taken to have one mean free path λ, which isn't calculated. Correlations that make electrons heavier are left out.", "These are the figures of the magnetic order that is given, and can change much with that order.", "The remaining notes are on the crystal's structure and ground state.", "r²SCAN puts Eu's filled 4f levels too high, which narrows the gap of a compound of divalent Eu or closes it, and its volume can be 5% too small."], "caution": "The crystal's structure or ground state is in some doubt; see the notes after the results.", "structure": {"cell": {"a": 4.745, "c": 8.111}, "sites": [["Eu", "2a", 0, 0, 0], ["Ag", "2c", "1/3", "2/3", 0.25], ["Sb", "2d", "1/3", "2/3", 0.75]], "relaxed_in": "r²SCAN+rVV10", "starting_structure": "a measured one from the Crystallography Open Database"}, "values": {"plasma_frequency_eV": 1.53, "rms_fermi_velocity_1e5_m_per_s": 3.99, "resistivity_times_mean_free_path_1e-16_ohm_m2": 91.7, "lowest_plasma_frequency_eV": 0.96, "highest_plasma_frequency_eV": 1.74, "resistivity_times_mean_free_path_along_best_axis_1e-16_ohm_m2": 75.0, "resistivity_times_mean_free_path_along_worst_axis_1e-16_ohm_m2": 165, "spin_polarisation_of_current_percent": 100}, "ground_state": {"method": "r²SCAN+rVV10", "program": "dft", "energy_above_hull_meV_per_atom": 0, "magnetic_order": "ferromagnetic"}, "notes_on_the_results": {"notes": ["The plasma frequency is 1.74 eV in the ab plane and 0.96 along c, with a root mean square of 1.53.", "The resistivity times λ is 75.0 × 10⁻¹⁶ Ω m² in the ab plane and 165 along c, with a harmonic mean of 91.7.", "The mean plasma frequency is 1.53 eV for the majority spin and 0.05 eV for the minority spin, which add in squares. In these sums the two spins have 0.15 and 0.00 states per eV and atom. With one relaxation time, the current's spin polarisation is 100%, in favour of the majority spin.", "The remaining notes are on the crystal's structure and ground state.", "Spin–orbit coupling takes the ground state's density of states at the Fermi level from 0.16 to 0.39 per eV per atom.", "r²SCAN+rVV10 can choose the wrong magnetic order in a metal."]}, "run_times": {"this_property": ["r²SCAN+rVV10 single point with band energies, 5 runs (6 atoms, 648 k-points, spin-polarised): from 11 s (bands at 56 k-points) to 30 s (bands at 280 k-points) on 16 vCPUs (AMD EPYC), summing to 1.8 min.", "BoltzTraP2, band interpolation and Boltzmann transport, 3 runs (6 atoms, 19 bands): from 14 s (56 irreducible k-points) to 15 s (280 irreducible k-points) on 4 vCPUs (AMD EPYC), summing to 43 s.", "Together these used 31 vCPU-minutes."]}}